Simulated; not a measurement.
{"formula": "Zn3(AsO4)2·8H2O", "space_group": "C2/m", "property": "band gap", "method": {"name": "HSE06, without phonons or spin–orbit coupling, but for the values that name the coupling", "program": "dft"}, "notes": ["Coordinates of k are in the reciprocal axes of the conventional cell."], "caution": "The crystal's structure or ground state is in some doubt; see the notes after the results.", "structure": {"cell": {"a": 10.18, "b": 13.063, "c": 4.724, "beta": 105.2}, "sites": [["Zn", "2a", 0, 0, 0], ["Zn", "4g", 0, 0.3816, 0], ["H", "8j", 0.0346, 0.2132, 0.2813], ["H", "8j", 0.1224, 0.083, 0.64], ["H", "8j", 0.1261, 0.2965, 0.4869], ["H", "8j", 0.1879, 0.1322, 0.9509], ["As", "4i", 0.315, 0, 0.3742], ["O", "4i", 0.1474, 0, 0.3804], ["O", "4i", 0.4063, 0, 0.7279], ["O", "8j", 0.0992, 0.1176, 0.8077], ["O", "8j", 0.1003, 0.2684, 0.2865], ["O", "8j", 0.159, 0.3895, 0.7901]], "relaxed_in": "r²SCAN+rVV10", "starting_structure": "a measured one from the Crystallography Open Database"}, "values": {"band_gap_eV": 5.42, "gap_type": "indirect", "valence_top_at": "zone-boundary point k = (1, 0, −0.5)", "conduction_bottom_at": "Γ", "least_direct_gap_eV": 5.6, "least_direct_gap_at": "Γ", "band_gap_with_spin_orbit_eV": 5.42}, "ground_state": {"method": "r²SCAN+rVV10", "program": "dft", "energy_above_hull_meV_per_atom": 0, "band_gap_eV": 3.98, "magnetic_order": "none"}, "notes_on_the_results": {"notes": ["Spin–orbit coupling doesn't change the gap in r²SCAN on this structure, and so is taken not to change HSE06's.", "The remaining notes are on the crystal's structure and ground state.", "Learned potentials relaxed some other structures of this formula and put them higher, and DFT didn't calculate them, so one may still be lower."], "on_the_method": {"known_error": "In our tests on crystals other than halides to which it gave 4 to 6 eV, HSE06 missed 14 measured band gaps by 0.4 eV on average, nearly always too narrow, and 28 edges of absorption by as much, either way."}}, "run_times": {"this_property": ["HSE06 single point with band energies (37 atoms, 24 k-points, bands at 3 k-points): 26 s on 16 vCPUs (AMD EPYC).", "r²SCAN single point (37 atoms, 36 k-points): 15 s on 4 vCPUs (AMD EPYC).", "r²SCAN single point (37 atoms, 144 k-points): 11 s on 16 vCPUs (AMD EPYC).", "r²SCAN single point with band energies, 3 runs (37 atoms, 36 k-points): from 6 s (bands at 15 k-points) to 12 s (bands at 92 k-points) on 16 vCPUs (AMD EPYC), summing to 25 s.", "r²SCAN+SOC single point with band energies (37 atoms, 36 k-points, with a search for the band edges over many further k-points): 25 s on 16 vCPUs (AMD EPYC).", "Together these used 24 vCPU-minutes.", "Of these, the runs added for a study of the band edges with spin–orbit coupling (methods run: r²SCAN, r²SCAN+SOC) used 17 vCPU-minutes.", "A calculation may also rest on runs that weren't added for it."]}}